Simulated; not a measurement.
{"formula": "Au5Zn2Al", "space_group": "Pbam", "property": "orbital make-up of the electronic states", "method": {"name": "r²SCAN, with Löwdin's projections of the states", "program": "our DFT code", "known_error": "In our tests on 61 crystals, our DFT code and VASP agreed within 0.05 eV on a centre and 1 point on a share nine times in ten, but another choice of orbitals often changes a share by 10 to 60% of itself, and typically moves a centre by 0.1 eV, or by 0.3 for an early metal's d and 0.7 for a metal's p."}, "notes": ["Our DFT code projects the states on free atoms' orbitals, made orthogonal by Löwdin's method, and our own script averages over energy, so counts and shares are approximate.", "A shell's centre is the mean energy of the middle 80% of its filled states, over all its element's atoms, and its marks are the means around their 10% and 90% points. Its count includes its share of the bonds, so a formally empty shell has one too.", "In our tests against measurement (in arXiv:1505.05245 and arXiv:2007.11150), r²SCAN put the d states of Zn and Cd 1.6 to 3.2 eV too high.", "Energies are from the Fermi level, and states are counted down to −12 eV, or −17 for Zn 3d and Al 3p. A shell may have gaps between its marks, so its centre is a mean and needn't be a level. Weight in a distant band can pull a mark far out, and the centre too.", "Densities of states are of both spins, and are converged to about 5%, except beside narrow peaks and in dips. Those at the Fermi level are averaged over about 0.1 eV, so beside a steep edge they take in its tail.", "These states are calculated without spin–orbit coupling, which would split Au 5d."], "caution": "Some of these results are doubtful; see the notes after them.", "structure": {"cell": {"a": 5.592, "b": 10.968, "c": 4.238}, "sites": [["Au", "2a", 0, 0, 0], ["Au", "4g", 0.0904, 0.2664, 0], ["Au", "4h", 0.1836, 0.6039, 0.5], ["Zn", "4h", 0.1663, 0.8597, 0.5], ["Al", "2c", 0, 0.5, 0]], "relaxed_in": "r²SCAN", "starting_structure": "a calculated one from the Alexandria database"}, "values": {"filled_shells": {"Au 5d": {"electrons_per_atom": 9.7, "centre_eV": -5.16, "lower_mark_eV": -7.1, "upper_mark_eV": -3.5}, "Zn 3d": {"electrons_per_atom": 10.0, "centre_eV": -7.91, "lower_mark_eV": -8.2, "upper_mark_eV": -6.8}, "Al 3p": {"electrons_per_atom": 2.8, "centre_eV": -4.67, "lower_mark_eV": -8.4, "upper_mark_eV": -0.8}}, "states_at_the_fermi_level_per_eV_per_atom": 0.24, "mean_states_per_eV_per_atom_in_ranges_from_the_fermi_level": {"−1.5 to 0 eV": 0.28, "−0.3 to 0 eV": 0.25, "0 to 0.3 eV": 0.23, "0 to 1.5 eV": 0.25}, "shares_at_the_fermi_level_percent": {"Au 5d": 18, "Al 3p": 17, "the rest": 65}, "states_at_the_fermi_level_per_eV_per_atom_of_its_element": {"Au 5d": 0.069, "Zn 3d": 0.005, "Al 3p": 0.34}}, "ground_state": {"method": "r²SCAN", "program": "our DFT code", "energy_above_hull_meV_per_atom": 18, "magnetic_order": "none"}, "notes_on_the_results": {"notes": ["Within 1.5 eV of the Fermi level the density of states, per eV and atom and averaged over about 0.1 eV, is highest (0.32) at +1.35 eV. Within 1.5 eV of the Fermi level it is lowest (0.20) at +0.80 eV.", "The rest of the states lies in shells that aren't named, such as most elements' outer s, or in no orbital, as between the atoms. At the Fermi level it is so large that the named shells are a poor description. Most metals' empty p shells aren't projected on, so their neighbours' counts and shares take in part of that weight."]}, "run_times": {"this_property": ["Our DFT code, r²SCAN single point with density of states (16 atoms, 252 k-points, 1,152-point k-mesh for the density of states): 1.7 min on 16 vCPUs (Intel Xeon)."]}}